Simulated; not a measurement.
{"series": "dissociative adsorption, as the reaction changes (crystal: InAs; face: (111)B-2×2; cover of the other sites: none; at two atoms of one trimer (bare As and bare As))", "what_changes": "the reaction", "about": "These values are gathered from the members' own records, and the series may have further members that aren't given here. A pair of members is compared in the methods that have both. The methods disagree on it if two put it in opposite orders, each by more than any stated margin, and it's otherwise too close to tell if one is within that margin. Signs are counted likewise. A percentage is null where the mean size is within the margin. Agreement between methods doesn't show that they're right.", "quantities": [{"quantity": "the barrier from the lowest earlier minimum on the surface to the saddle, in eV", "methods_and_checks": ["Plane-wave PAW DFT on slabs in the DFT code, with no zero-point terms. A learned potential proposed the structures, r²SCAN+rVV10 converged them, and any other method is a single point on those. This sort of step missed our check against measurements. Against 3 measured activation energies of hydrides' and HCl's sticking on Si(001) and Ge(001), with zero-point terms added and the lowest of our mechanisms for each, r²SCAN+rVV10 was off by 0.33 eV on average (98% of their mean size), and too low in each. On the same structures the error was 0.26 eV (77%) in HSE06-D3(BJ), 0.21 eV (62%) in rev-vdW-DF2, 0.19 eV (57%) in RPBE. An apparent activation energy of sticking is only a rough measure of the saddle's energy from the gas. RPBE has no dispersion term, so can put a state that dispersion binds, as it does a large adsorbed molecule, far too high. The methods' agreement is therefore also counted without it."], "members": [{"member": "Al(CH₃)₃(g) → Al(CH₃)₂* + CH₃*", "note": "Its own record lists a doubt. In its lowest product a fragment is also bonded to a further atom of the surface, and other members may have missed such a form. ", "r²SCAN+rVV10": 1.32, "HSE06-D3(BJ)": 1.42, "rev-vdW-DF2": 1.23, "RPBE": 1.06, "ωB97M-V": 1.45}, {"member": "AsH₂C(CH₃)₃(g) → AsHC(CH₃)₃* + H*", "r²SCAN+rVV10": 1.87, "HSE06-D3(BJ)": 1.99, "rev-vdW-DF2": 1.71, "RPBE": 1.72, "ωB97M-V": 2.38}, {"member": "AsH₃(g) → AsH₂* + H*", "note": "Its own record lists a doubt. ", "r²SCAN+rVV10": 1.89, "HSE06-D3(BJ)": 2.01, "rev-vdW-DF2": 1.74, "RPBE": 1.6}, {"member": "CBr₄(g) → CBr₃* + Br*", "note": "Its value was withheld."}, {"member": "CCl₄(g) → CCl₃* + Cl*", "note": "Its value was withheld."}, {"member": "Ga(CH₃)₃(g) → Ga(CH₃)₂* + CH₃*", "note": "Its own record lists a doubt. In its lowest product a fragment is also bonded to a further atom of the surface, and other members may have missed such a form. ", "r²SCAN+rVV10": 1.52, "HSE06-D3(BJ)": 1.59, "rev-vdW-DF2": 1.45, "RPBE": 1.59}, {"member": "Ga(C₂H₅)₃(g) → Ga(C₂H₅)₂* + C₂H₅*", "note": "Its own record lists a doubt. ", "r²SCAN+rVV10": 1.38, "HSE06-D3(BJ)": 1.57, "rev-vdW-DF2": 1.29, "RPBE": 1.06, "ωB97M-V": 1.64}, {"member": "GaCl₃(g) → GaCl₂* + Cl*", "r²SCAN+rVV10": 1.41, "HSE06-D3(BJ)": 1.5, "rev-vdW-DF2": 1.18, "RPBE": 1.25}, {"member": "HCl(g) → Cl* + H*", "note": "Its own record lists a doubt. ", "r²SCAN+rVV10": 1.27, "HSE06-D3(BJ)": 1.37, "rev-vdW-DF2": 1.16, "RPBE": 1.18, "ωB97M-V": 1.49}, {"member": "H₂(g) → H* + H*", "note": "Its value was withheld."}, {"member": "H₂O(g) → OH* + H*", "r²SCAN+rVV10": 1.47, "HSE06-D3(BJ)": 1.53, "rev-vdW-DF2": 1.28, "RPBE": 1.35}, {"member": "H₂S(g) → SH* + H*", "note": "Its own record lists a doubt. ", "r²SCAN+rVV10": 1.6, "HSE06-D3(BJ)": 1.73, "rev-vdW-DF2": 1.46, "RPBE": 1.39, "ωB97M-V": 2.04}, {"member": "In(CH₃)₃(g) → In(CH₃)₂* + CH₃*", "note": "Its own record lists a doubt. In its lowest product a fragment is also bonded to a further atom of the surface, and other members may have missed such a form. ", "r²SCAN+rVV10": 1.14, "HSE06-D3(BJ)": 1.31, "rev-vdW-DF2": 1.04, "RPBE": 0.84, "ωB97M-V": 1.42}, {"member": "PH₂C(CH₃)₃(g) → PHC(CH₃)₃* + H*", "note": "Its own record lists a doubt.", "r²SCAN+rVV10": 1.39, "HSE06-D3(BJ)": 1.44, "rev-vdW-DF2": 1.31, "RPBE": 1.45}, {"member": "PH₃(g) → PH₂* + H*", "note": "Its own record lists a doubt. ", "r²SCAN+rVV10": 2.23, "HSE06-D3(BJ)": 2.35, "rev-vdW-DF2": 2.07, "RPBE": 1.89}, {"member": "Sb(CH₃)₃(g) → Sb(CH₃)₂* + CH₃*", "note": "Its own record lists a doubt. ", "r²SCAN+rVV10": 2.43, "HSE06-D3(BJ)": 2.62, "rev-vdW-DF2": 2.51, "RPBE": 2.51}, {"member": "SiH₄(g) → SiH₃* + H*", "note": "Its own record lists a doubt. ", "r²SCAN+rVV10": 1.92, "HSE06-D3(BJ)": 1.99, "rev-vdW-DF2": 1.86, "RPBE": 1.69, "ωB97M-V": 2.36}, {"member": "Si₂H₆(g) → SiH₃* + SiH₃*", "r²SCAN+rVV10": 1.89, "HSE06-D3(BJ)": 1.98, "rev-vdW-DF2": 1.77, "RPBE": 1.52}, {"member": "Zn(CH₃)₂(g) → ZnCH₃* + CH₃*", "note": "No path was found."}, {"member": "Zn(C₂H₅)₂(g) → ZnC₂H₅* + C₂H₅*", "r²SCAN+rVV10": 0.76, "HSE06-D3(BJ)": 0.8, "rev-vdW-DF2": 0.79, "RPBE": 0.92}], "agreement": {"margin": 0.03, "all methods but RPBE": {"on_each_member's_sign": {"agree": 16, "disagree": 0}, "on_each_pair's_order": {"agree": 101, "disagree": 4, "too_close_to_tell": 15}}, "all methods": {"on_each_member's_sign": {"agree": 16, "disagree": 0}, "on_each_pair's_order": {"agree": 95, "disagree": 13, "too_close_to_tell": 12}}, "HSE06-D3(BJ) against r²SCAN+rVV10": {"on_each_member's_sign": {"agree": 16, "disagree": 0}, "on_each_pair's_order": {"agree": 107, "disagree": 1, "too_close_to_tell": 12}, "mean_difference": 0.107, "mean_absolute_difference_as_percent_of_the_mean_size": 6.7, "mean_absolute_difference_in_changes_between_members_as_percent_of_their_mean_size": 11.0}, "rev-vdW-DF2 against r²SCAN+rVV10": {"on_each_member's_sign": {"agree": 16, "disagree": 0}, "on_each_pair's_order": {"agree": 107, "disagree": 1, "too_close_to_tell": 12}, "mean_difference": -0.103, "mean_absolute_difference_as_percent_of_the_mean_size": 7.3, "mean_absolute_difference_in_changes_between_members_as_percent_of_their_mean_size": 17.7}, "ωB97M-V against r²SCAN+rVV10": {"on_each_member's_sign": {"agree": 7, "disagree": 0}, "on_each_pair's_order": {"agree": 18, "disagree": 1, "too_close_to_tell": 2}, "mean_difference": 0.326, "mean_absolute_difference_as_percent_of_the_mean_size": 21.7, "mean_absolute_difference_in_changes_between_members_as_percent_of_their_mean_size": 46.1}, "RPBE against r²SCAN+rVV10": {"on_each_member's_sign": {"agree": 16, "disagree": 0}, "on_each_pair's_order": {"agree": 102, "disagree": 7, "too_close_to_tell": 11}, "mean_difference": -0.154, "mean_absolute_difference_as_percent_of_the_mean_size": 12.6, "mean_absolute_difference_in_changes_between_members_as_percent_of_their_mean_size": 40.2}}}, {"quantity": "the largest rise on the whole way from the reactants to the products, any desorption included, in eV", "methods_and_checks": ["Plane-wave PAW DFT on slabs in the DFT code, with no zero-point terms. A learned potential proposed the structures, r²SCAN+rVV10 converged them, and any other method is a single point on those. This sort of step missed our check against measurements. Against 3 measured activation energies of hydrides' and HCl's sticking on Si(001) and Ge(001), with zero-point terms added and the lowest of our mechanisms for each, r²SCAN+rVV10 was off by 0.33 eV on average (98% of their mean size), and too low in each. On the same structures the error was 0.26 eV (77%) in HSE06-D3(BJ), 0.21 eV (62%) in rev-vdW-DF2, 0.19 eV (57%) in RPBE. An apparent activation energy of sticking is only a rough measure of the saddle's energy from the gas. RPBE has no dispersion term, so can put a state that dispersion binds, as it does a large adsorbed molecule, far too high. The methods' agreement is therefore also counted without it."], "members": [{"member": "Al(CH₃)₃(g) → Al(CH₃)₂* + CH₃*", "note": "Its own record lists a doubt. In its lowest product a fragment is also bonded to a further atom of the surface, and other members may have missed such a form. ", "r²SCAN+rVV10": 1.32, "HSE06-D3(BJ)": 1.42, "rev-vdW-DF2": 1.23, "RPBE": 1.22, "ωB97M-V": 1.45}, {"member": "AsH₂C(CH₃)₃(g) → AsHC(CH₃)₃* + H*", "r²SCAN+rVV10": 1.87, "HSE06-D3(BJ)": 1.99, "rev-vdW-DF2": 1.71, "RPBE": 1.97, "ωB97M-V": 2.38}, {"member": "AsH₃(g) → AsH₂* + H*", "note": "Its own record lists a doubt. ", "r²SCAN+rVV10": 1.89, "HSE06-D3(BJ)": 2.01, "rev-vdW-DF2": 1.74, "RPBE": 1.78}, {"member": "CBr₄(g) → CBr₃* + Br*", "note": "Its value was withheld."}, {"member": "CCl₄(g) → CCl₃* + Cl*", "note": "Its value was withheld."}, {"member": "Ga(CH₃)₃(g) → Ga(CH₃)₂* + CH₃*", "note": "Its own record lists a doubt. In its lowest product a fragment is also bonded to a further atom of the surface, and other members may have missed such a form. ", "r²SCAN+rVV10": 1.52, "HSE06-D3(BJ)": 1.59, "rev-vdW-DF2": 1.45, "RPBE": 1.87}, {"member": "Ga(C₂H₅)₃(g) → Ga(C₂H₅)₂* + C₂H₅*", "note": "Its own record lists a doubt. ", "r²SCAN+rVV10": 1.38, "HSE06-D3(BJ)": 1.57, "rev-vdW-DF2": 1.29, "RPBE": 1.44, "ωB97M-V": 1.64}, {"member": "GaCl₃(g) → GaCl₂* + Cl*", "r²SCAN+rVV10": 1.41, "HSE06-D3(BJ)": 1.5, "rev-vdW-DF2": 1.18, "RPBE": 1.25}, {"member": "HCl(g) → Cl* + H*", "note": "Its own record lists a doubt. ", "r²SCAN+rVV10": 1.27, "HSE06-D3(BJ)": 1.37, "rev-vdW-DF2": 1.16, "RPBE": 1.18, "ωB97M-V": 1.49}, {"member": "H₂(g) → H* + H*", "note": "Its value was withheld."}, {"member": "H₂O(g) → OH* + H*", "r²SCAN+rVV10": 1.47, "HSE06-D3(BJ)": 1.53, "rev-vdW-DF2": 1.28, "RPBE": 1.45}, {"member": "H₂S(g) → SH* + H*", "note": "Its own record lists a doubt. ", "r²SCAN+rVV10": 1.6, "HSE06-D3(BJ)": 1.73, "rev-vdW-DF2": 1.46, "RPBE": 1.55, "ωB97M-V": 2.04}, {"member": "In(CH₃)₃(g) → In(CH₃)₂* + CH₃*", "note": "Its own record lists a doubt. In its lowest product a fragment is also bonded to a further atom of the surface, and other members may have missed such a form. ", "r²SCAN+rVV10": 1.14, "HSE06-D3(BJ)": 1.31, "rev-vdW-DF2": 1.04, "RPBE": 1.13, "ωB97M-V": 1.42}, {"member": "PH₂C(CH₃)₃(g) → PHC(CH₃)₃* + H*", "note": "Its own record lists a doubt.", "r²SCAN+rVV10": 1.39, "HSE06-D3(BJ)": 1.44, "rev-vdW-DF2": 1.31, "RPBE": 1.68}, {"member": "PH₃(g) → PH₂* + H*", "note": "Its own record lists a doubt. ", "r²SCAN+rVV10": 2.23, "HSE06-D3(BJ)": 2.35, "rev-vdW-DF2": 2.07, "RPBE": 2.06}, {"member": "Sb(CH₃)₃(g) → Sb(CH₃)₂* + CH₃*", "note": "Its own record lists a doubt. ", "r²SCAN+rVV10": 2.43, "HSE06-D3(BJ)": 2.62, "rev-vdW-DF2": 2.51, "RPBE": 2.76}, {"member": "SiH₄(g) → SiH₃* + H*", "note": "Its own record lists a doubt. ", "r²SCAN+rVV10": 1.92, "HSE06-D3(BJ)": 1.99, "rev-vdW-DF2": 1.86, "RPBE": 1.88, "ωB97M-V": 2.36}, {"member": "Si₂H₆(g) → SiH₃* + SiH₃*", "r²SCAN+rVV10": 1.89, "HSE06-D3(BJ)": 1.98, "rev-vdW-DF2": 1.77, "RPBE": 1.89}, {"member": "Zn(CH₃)₂(g) → ZnCH₃* + CH₃*", "note": "No path was found."}, {"member": "Zn(C₂H₅)₂(g) → ZnC₂H₅* + C₂H₅*", "r²SCAN+rVV10": 0.76, "HSE06-D3(BJ)": 0.8, "rev-vdW-DF2": 0.79, "RPBE": 1.43}], "agreement": {"margin": 0.03, "all methods but RPBE": {"on_each_member's_sign": {"agree": 16, "disagree": 0}, "on_each_pair's_order": {"agree": 101, "disagree": 4, "too_close_to_tell": 15}}, "all methods": {"on_each_member's_sign": {"agree": 16, "disagree": 0}, "on_each_pair's_order": {"agree": 91, "disagree": 15, "too_close_to_tell": 14}}, "HSE06-D3(BJ) against r²SCAN+rVV10": {"on_each_member's_sign": {"agree": 16, "disagree": 0}, "on_each_pair's_order": {"agree": 107, "disagree": 1, "too_close_to_tell": 12}, "mean_difference": 0.107, "mean_absolute_difference_as_percent_of_the_mean_size": 6.7, "mean_absolute_difference_in_changes_between_members_as_percent_of_their_mean_size": 11.0}, "rev-vdW-DF2 against r²SCAN+rVV10": {"on_each_member's_sign": {"agree": 16, "disagree": 0}, "on_each_pair's_order": {"agree": 107, "disagree": 1, "too_close_to_tell": 12}, "mean_difference": -0.103, "mean_absolute_difference_as_percent_of_the_mean_size": 7.3, "mean_absolute_difference_in_changes_between_members_as_percent_of_their_mean_size": 17.7}, "ωB97M-V against r²SCAN+rVV10": {"on_each_member's_sign": {"agree": 7, "disagree": 0}, "on_each_pair's_order": {"agree": 18, "disagree": 1, "too_close_to_tell": 2}, "mean_difference": 0.326, "mean_absolute_difference_as_percent_of_the_mean_size": 21.7, "mean_absolute_difference_in_changes_between_members_as_percent_of_their_mean_size": 46.1}, "RPBE against r²SCAN+rVV10": {"on_each_member's_sign": {"agree": 16, "disagree": 0}, "on_each_pair's_order": {"agree": 97, "disagree": 9, "too_close_to_tell": 14}, "mean_difference": 0.0656, "mean_absolute_difference_as_percent_of_the_mean_size": 10.0, "mean_absolute_difference_in_changes_between_members_as_percent_of_their_mean_size": 50.9}}}, {"quantity": "the saddle's energy from the gas, in eV", "methods_and_checks": ["Plane-wave PAW DFT on slabs in the DFT code, with no zero-point terms. A learned potential proposed the structures, r²SCAN+rVV10 converged them, and any other method is a single point on those. This sort of step missed our check against measurements. Against 3 measured activation energies of hydrides' and HCl's sticking on Si(001) and Ge(001), with zero-point terms added and the lowest of our mechanisms for each, r²SCAN+rVV10 was off by 0.33 eV on average (98% of their mean size), and too low in each. On the same structures the error was 0.26 eV (77%) in HSE06-D3(BJ), 0.21 eV (62%) in rev-vdW-DF2, 0.19 eV (57%) in RPBE. An apparent activation energy of sticking is only a rough measure of the saddle's energy from the gas. RPBE has no dispersion term, so can put a state that dispersion binds, as it does a large adsorbed molecule, far too high. The methods' agreement is therefore also counted without it."], "members": [{"member": "Al(CH₃)₃(g) → Al(CH₃)₂* + CH₃*", "note": "Its own record lists a doubt. In its lowest product a fragment is also bonded to a further atom of the surface, and other members may have missed such a form. ", "r²SCAN+rVV10": 0.62, "HSE06-D3(BJ)": 0.52, "rev-vdW-DF2": 0.62, "RPBE": 1.22, "ωB97M-V": 0.71}, {"member": "AsH₂C(CH₃)₃(g) → AsHC(CH₃)₃* + H*", "r²SCAN+rVV10": 1.43, "HSE06-D3(BJ)": 1.32, "rev-vdW-DF2": 1.28, "RPBE": 1.97, "ωB97M-V": 1.84}, {"member": "AsH₃(g) → AsH₂* + H*", "note": "Its own record lists a doubt. ", "r²SCAN+rVV10": 1.61, "HSE06-D3(BJ)": 1.57, "rev-vdW-DF2": 1.5, "RPBE": 1.78}, {"member": "CBr₄(g) → CBr₃* + Br*", "note": "Its value was withheld."}, {"member": "CCl₄(g) → CCl₃* + Cl*", "note": "Its value was withheld."}, {"member": "Ga(CH₃)₃(g) → Ga(CH₃)₂* + CH₃*", "note": "Its own record lists a doubt. In its lowest product a fragment is also bonded to a further atom of the surface, and other members may have missed such a form. ", "r²SCAN+rVV10": 0.89, "HSE06-D3(BJ)": 0.79, "rev-vdW-DF2": 0.92, "RPBE": 1.87}, {"member": "Ga(C₂H₅)₃(g) → Ga(C₂H₅)₂* + C₂H₅*", "note": "Its own record lists a doubt. ", "r²SCAN+rVV10": 0.48, "HSE06-D3(BJ)": 0.44, "rev-vdW-DF2": 0.5, "RPBE": 1.44, "ωB97M-V": 0.68}, {"member": "GaCl₃(g) → GaCl₂* + Cl*", "r²SCAN+rVV10": 0.38, "HSE06-D3(BJ)": 0.23, "rev-vdW-DF2": 0.29, "RPBE": 1.18}, {"member": "HCl(g) → Cl* + H*", "note": "Its own record lists a doubt. ", "r²SCAN+rVV10": 0.98, "HSE06-D3(BJ)": 1.01, "rev-vdW-DF2": 0.9, "RPBE": 1.18, "ωB97M-V": 1.23}, {"member": "H₂(g) → H* + H*", "note": "Its value was withheld."}, {"member": "H₂O(g) → OH* + H*", "r²SCAN+rVV10": 1.16, "HSE06-D3(BJ)": 1.24, "rev-vdW-DF2": 1.06, "RPBE": 1.45}, {"member": "H₂S(g) → SH* + H*", "note": "Its own record lists a doubt. ", "r²SCAN+rVV10": 1.36, "HSE06-D3(BJ)": 1.4, "rev-vdW-DF2": 1.25, "RPBE": 1.55, "ωB97M-V": 1.77}, {"member": "In(CH₃)₃(g) → In(CH₃)₂* + CH₃*", "note": "Its own record lists a doubt. In its lowest product a fragment is also bonded to a further atom of the surface, and other members may have missed such a form. ", "r²SCAN+rVV10": 0.46, "HSE06-D3(BJ)": 0.44, "rev-vdW-DF2": 0.48, "RPBE": 1.13, "ωB97M-V": 0.7}, {"member": "PH₂C(CH₃)₃(g) → PHC(CH₃)₃* + H*", "note": "Its own record lists a doubt.", "r²SCAN+rVV10": 0.96, "HSE06-D3(BJ)": 0.84, "rev-vdW-DF2": 0.93, "RPBE": 1.68}, {"member": "PH₃(g) → PH₂* + H*", "note": "Its own record lists a doubt. ", "r²SCAN+rVV10": 1.9, "HSE06-D3(BJ)": 1.89, "rev-vdW-DF2": 1.78, "RPBE": 2.06}, {"member": "Sb(CH₃)₃(g) → Sb(CH₃)₂* + CH₃*", "note": "Its own record lists a doubt. ", "r²SCAN+rVV10": 1.85, "HSE06-D3(BJ)": 1.75, "rev-vdW-DF2": 2.0, "RPBE": 2.76}, {"member": "SiH₄(g) → SiH₃* + H*", "note": "Its own record lists a doubt. ", "r²SCAN+rVV10": 1.64, "HSE06-D3(BJ)": 1.56, "rev-vdW-DF2": 1.6, "RPBE": 1.88, "ωB97M-V": 1.99}, {"member": "Si₂H₆(g) → SiH₃* + SiH₃*", "r²SCAN+rVV10": 1.49, "HSE06-D3(BJ)": 1.33, "rev-vdW-DF2": 1.41, "RPBE": 1.89}, {"member": "Zn(CH₃)₂(g) → ZnCH₃* + CH₃*", "note": "No path was found."}, {"member": "Zn(C₂H₅)₂(g) → ZnC₂H₅* + C₂H₅*", "r²SCAN+rVV10": 0.1, "HSE06-D3(BJ)": -0.02, "rev-vdW-DF2": 0.29, "RPBE": 1.43}], "agreement": {"margin": 0.03, "all methods but RPBE": {"on_each_member's_sign": {"agree": 15, "disagree": 0, "too_close_to_tell": 1}, "on_each_pair's_order": {"agree": 108, "disagree": 3, "too_close_to_tell": 9}}, "all methods": {"on_each_member's_sign": {"agree": 15, "disagree": 0, "too_close_to_tell": 1}, "on_each_pair's_order": {"agree": 87, "disagree": 23, "too_close_to_tell": 10}}, "HSE06-D3(BJ) against r²SCAN+rVV10": {"on_each_member's_sign": {"agree": 15, "disagree": 0, "too_close_to_tell": 1}, "on_each_pair's_order": {"agree": 114, "disagree": 2, "too_close_to_tell": 4}, "mean_difference": -0.0625, "mean_absolute_difference_as_percent_of_the_mean_size": 7.5, "mean_absolute_difference_in_changes_between_members_as_percent_of_their_mean_size": 12.4}, "rev-vdW-DF2 against r²SCAN+rVV10": {"on_each_member's_sign": {"agree": 16, "disagree": 0}, "on_each_pair's_order": {"agree": 112, "disagree": 1, "too_close_to_tell": 7}, "mean_difference": -0.0312, "mean_absolute_difference_as_percent_of_the_mean_size": 7.6, "mean_absolute_difference_in_changes_between_members_as_percent_of_their_mean_size": 16.1}, "ωB97M-V against r²SCAN+rVV10": {"on_each_member's_sign": {"agree": 7, "disagree": 0}, "on_each_pair's_order": {"agree": 18, "disagree": 0, "too_close_to_tell": 3}, "mean_difference": 0.279, "mean_absolute_difference_as_percent_of_the_mean_size": 28.0, "mean_absolute_difference_in_changes_between_members_as_percent_of_their_mean_size": 24.1}, "RPBE against r²SCAN+rVV10": {"on_each_member's_sign": {"agree": 16, "disagree": 0}, "on_each_pair's_order": {"agree": 90, "disagree": 20, "too_close_to_tell": 10}, "mean_difference": 0.573, "mean_absolute_difference_as_percent_of_the_mean_size": 52.9, "mean_absolute_difference_in_changes_between_members_as_percent_of_their_mean_size": 62.8}}}, {"quantity": "the adsorption energy, in eV", "methods_and_checks": ["Plane-wave PAW DFT on slabs in the DFT code, with no zero-point terms. A learned potential proposed the structures, r²SCAN+rVV10 converged them, and any other method is a single point on those. This sort of step missed our check against measurements. Against 3 measured activation energies of hydrides' and HCl's sticking on Si(001) and Ge(001), with zero-point terms added and the lowest of our mechanisms for each, r²SCAN+rVV10 was off by 0.33 eV on average (98% of their mean size), and too low in each. On the same structures the error was 0.26 eV (77%) in HSE06-D3(BJ), 0.21 eV (62%) in rev-vdW-DF2, 0.19 eV (57%) in RPBE. An apparent activation energy of sticking is only a rough measure of the saddle's energy from the gas. RPBE has no dispersion term, so can put a state that dispersion binds, as it does a large adsorbed molecule, far too high. The methods' agreement is therefore also counted without it."], "members": [{"member": "Al(CH₃)₃(g) → Al(CH₃)₂* + CH₃*", "note": "Its own record lists a doubt. In its lowest product a fragment is also bonded to a further atom of the surface, and other members may have missed such a form. ", "r²SCAN+rVV10": -0.7, "HSE06-D3(BJ)": -0.9, "rev-vdW-DF2": -0.6, "RPBE": 0.17, "ωB97M-V": -0.74}, {"member": "AsH₂C(CH₃)₃(g) → AsHC(CH₃)₃* + H*", "r²SCAN+rVV10": -0.45, "HSE06-D3(BJ)": -0.67, "rev-vdW-DF2": -0.43, "RPBE": 0.24, "ωB97M-V": -0.54}, {"member": "AsH₃(g) → AsH₂* + H*", "note": "Its own record lists a doubt. ", "r²SCAN+rVV10": -0.28, "HSE06-D3(BJ)": -0.44, "rev-vdW-DF2": -0.24, "RPBE": 0.18}, {"member": "CBr₄(g) → CBr₃* + Br*", "note": "Its own record lists a doubt. ", "r²SCAN+rVV10": -0.63, "HSE06-D3(BJ)": -0.86, "rev-vdW-DF2": -0.56, "RPBE": 0.33}, {"member": "CCl₄(g) → CCl₃* + Cl*", "note": "Its own record lists a doubt. ", "r²SCAN+rVV10": -0.43, "HSE06-D3(BJ)": -0.57, "rev-vdW-DF2": -0.38, "RPBE": 0.34}, {"member": "Ga(CH₃)₃(g) → Ga(CH₃)₂* + CH₃*", "note": "Its own record lists a doubt. In its lowest product a fragment is also bonded to a further atom of the surface, and other members may have missed such a form. ", "r²SCAN+rVV10": -0.64, "HSE06-D3(BJ)": -0.81, "rev-vdW-DF2": -0.53, "RPBE": 0.28}, {"member": "Ga(C₂H₅)₃(g) → Ga(C₂H₅)₂* + C₂H₅*", "note": "Its own record lists a doubt. ", "r²SCAN+rVV10": -0.89, "HSE06-D3(BJ)": -1.13, "rev-vdW-DF2": -0.79, "RPBE": 0.38, "ωB97M-V": -0.96}, {"member": "GaCl₃(g) → GaCl₂* + Cl*", "r²SCAN+rVV10": -1.03, "HSE06-D3(BJ)": -1.27, "rev-vdW-DF2": -0.9, "RPBE": -0.07}, {"member": "HCl(g) → Cl* + H*", "note": "Its own record lists a doubt. ", "r²SCAN+rVV10": -0.29, "HSE06-D3(BJ)": -0.36, "rev-vdW-DF2": -0.27, "RPBE": 0.0, "ωB97M-V": -0.25}, {"member": "H₂(g) → H* + H*", "note": "Its own record lists a doubt.", "r²SCAN+rVV10": -0.02, "HSE06-D3(BJ)": -0.06, "rev-vdW-DF2": -0.03, "RPBE": 0.01}, {"member": "H₂O(g) → OH* + H*", "r²SCAN+rVV10": -0.31, "HSE06-D3(BJ)": -0.29, "rev-vdW-DF2": -0.22, "RPBE": 0.1}, {"member": "H₂S(g) → SH* + H*", "note": "Its own record lists a doubt. ", "r²SCAN+rVV10": -0.24, "HSE06-D3(BJ)": -0.33, "rev-vdW-DF2": -0.21, "RPBE": 0.16, "ωB97M-V": -0.27}, {"member": "In(CH₃)₃(g) → In(CH₃)₂* + CH₃*", "note": "Its own record lists a doubt. In its lowest product a fragment is also bonded to a further atom of the surface, and other members may have missed such a form. ", "r²SCAN+rVV10": -0.68, "HSE06-D3(BJ)": -0.87, "rev-vdW-DF2": -0.56, "RPBE": 0.29, "ωB97M-V": -0.72}, {"member": "PH₂C(CH₃)₃(g) → PHC(CH₃)₃* + H*", "note": "Its own record lists a doubt.", "r²SCAN+rVV10": -0.43, "HSE06-D3(BJ)": -0.6, "rev-vdW-DF2": -0.38, "RPBE": 0.23}, {"member": "PH₃(g) → PH₂* + H*", "note": "Its own record lists a doubt. ", "r²SCAN+rVV10": -0.33, "HSE06-D3(BJ)": -0.46, "rev-vdW-DF2": -0.29, "RPBE": 0.17}, {"member": "Sb(CH₃)₃(g) → Sb(CH₃)₂* + CH₃*", "note": "Its own record lists a doubt. ", "r²SCAN+rVV10": -0.58, "HSE06-D3(BJ)": -0.86, "rev-vdW-DF2": -0.51, "RPBE": 0.25}, {"member": "SiH₄(g) → SiH₃* + H*", "note": "Its own record lists a doubt. ", "r²SCAN+rVV10": -0.28, "HSE06-D3(BJ)": -0.43, "rev-vdW-DF2": -0.26, "RPBE": 0.19, "ωB97M-V": -0.36}, {"member": "Si₂H₆(g) → SiH₃* + SiH₃*", "r²SCAN+rVV10": -0.4, "HSE06-D3(BJ)": -0.64, "rev-vdW-DF2": -0.36, "RPBE": 0.37}, {"member": "Zn(CH₃)₂(g) → ZnCH₃* + CH₃*", "note": "Its own record lists a doubt. In its lowest product a fragment is also bonded to a further atom of the surface, and other members may have missed such a form.", "r²SCAN+rVV10": -0.53, "HSE06-D3(BJ)": -0.66, "rev-vdW-DF2": -0.38, "RPBE": 0.41}, {"member": "Zn(C₂H₅)₂(g) → ZnC₂H₅* + C₂H₅*", "r²SCAN+rVV10": -0.66, "HSE06-D3(BJ)": -0.83, "rev-vdW-DF2": -0.5, "RPBE": 0.5}], "agreement": {"margin": 0.03, "all methods but RPBE": {"on_each_member's_sign": {"agree": 19, "disagree": 0, "too_close_to_tell": 1}, "on_each_pair's_order": {"agree": 156, "disagree": 3, "too_close_to_tell": 31}}, "all methods": {"on_each_member's_sign": {"agree": 1, "disagree": 17, "too_close_to_tell": 2}, "on_each_pair's_order": {"agree": 40, "disagree": 121, "too_close_to_tell": 29}}, "HSE06-D3(BJ) against r²SCAN+rVV10": {"on_each_member's_sign": {"agree": 19, "disagree": 0, "too_close_to_tell": 1}, "on_each_pair's_order": {"agree": 161, "disagree": 2, "too_close_to_tell": 27}, "mean_difference": -0.162, "mean_absolute_difference_as_percent_of_the_mean_size": 33.5, "mean_absolute_difference_in_changes_between_members_as_percent_of_their_mean_size": 31.0}, "rev-vdW-DF2 against r²SCAN+rVV10": {"on_each_member's_sign": {"agree": 19, "disagree": 0, "too_close_to_tell": 1}, "on_each_pair's_order": {"agree": 161, "disagree": 1, "too_close_to_tell": 28}, "mean_difference": 0.07, "mean_absolute_difference_as_percent_of_the_mean_size": 14.5, "mean_absolute_difference_in_changes_between_members_as_percent_of_their_mean_size": 20.3}, "ωB97M-V against r²SCAN+rVV10": {"on_each_member's_sign": {"agree": 7, "disagree": 0}, "on_each_pair's_order": {"agree": 18, "disagree": 0, "too_close_to_tell": 3}, "mean_difference": -0.0443, "mean_absolute_difference_as_percent_of_the_mean_size": 11.0, "mean_absolute_difference_in_changes_between_members_as_percent_of_their_mean_size": 16.4}, "RPBE against r²SCAN+rVV10": {"on_each_member's_sign": {"agree": 1, "disagree": 17, "too_close_to_tell": 2}, "on_each_pair's_order": {"agree": 44, "disagree": 112, "too_close_to_tell": 34}, "mean_difference": 0.717, "mean_absolute_difference_as_percent_of_the_mean_size": 146.2, "mean_absolute_difference_in_changes_between_members_as_percent_of_their_mean_size": 130.9}}}, {"quantity": "the reaction energy, in eV", "methods_and_checks": ["Plane-wave PAW DFT on slabs in the DFT code, with no zero-point terms. A learned potential proposed the structures, r²SCAN+rVV10 converged them, and any other method is a single point on those. This sort of step missed our check against measurements. Against 3 measured activation energies of hydrides' and HCl's sticking on Si(001) and Ge(001), with zero-point terms added and the lowest of our mechanisms for each, r²SCAN+rVV10 was off by 0.33 eV on average (98% of their mean size), and too low in each. On the same structures the error was 0.26 eV (77%) in HSE06-D3(BJ), 0.21 eV (62%) in rev-vdW-DF2, 0.19 eV (57%) in RPBE. An apparent activation energy of sticking is only a rough measure of the saddle's energy from the gas. RPBE has no dispersion term, so can put a state that dispersion binds, as it does a large adsorbed molecule, far too high. The methods' agreement is therefore also counted without it."], "members": [{"member": "Al(CH₃)₃(g) → Al(CH₃)₂* + CH₃*", "note": "Its own record lists a doubt. In its lowest product a fragment is also bonded to a further atom of the surface, and other members may have missed such a form. ", "r²SCAN+rVV10": -1.14, "HSE06-D3(BJ)": -1.47, "rev-vdW-DF2": -0.88, "RPBE": 0.09, "ωB97M-V": -1.23}, {"member": "AsH₂C(CH₃)₃(g) → AsHC(CH₃)₃* + H*", "r²SCAN+rVV10": -0.62, "HSE06-D3(BJ)": -0.92, "rev-vdW-DF2": -0.51, "RPBE": 0.37, "ωB97M-V": -0.76}, {"member": "AsH₃(g) → AsH₂* + H*", "note": "Its own record lists a doubt. ", "r²SCAN+rVV10": -0.36, "HSE06-D3(BJ)": -0.58, "rev-vdW-DF2": -0.29, "RPBE": 0.18}, {"member": "CBr₄(g) → CBr₃* + Br*", "note": "Its own record lists a doubt. ", "r²SCAN+rVV10": -1.3, "HSE06-D3(BJ)": -1.64, "rev-vdW-DF2": -1.19, "RPBE": -0.03}, {"member": "CCl₄(g) → CCl₃* + Cl*", "note": "Its own record lists a doubt. ", "r²SCAN+rVV10": -0.91, "HSE06-D3(BJ)": -1.12, "rev-vdW-DF2": -0.84, "RPBE": 0.17}, {"member": "Ga(CH₃)₃(g) → Ga(CH₃)₂* + CH₃*", "note": "Its own record lists a doubt. In its lowest product a fragment is also bonded to a further atom of the surface, and other members may have missed such a form. ", "r²SCAN+rVV10": -1.11, "HSE06-D3(BJ)": -1.4, "rev-vdW-DF2": -0.86, "RPBE": 0.18}, {"member": "Ga(C₂H₅)₃(g) → Ga(C₂H₅)₂* + C₂H₅*", "note": "Its own record lists a doubt. ", "r²SCAN+rVV10": -1.4, "HSE06-D3(BJ)": -1.7, "rev-vdW-DF2": -1.18, "RPBE": 0.01, "ωB97M-V": -1.49}, {"member": "GaCl₃(g) → GaCl₂* + Cl*", "r²SCAN+rVV10": -0.45, "HSE06-D3(BJ)": -0.72, "rev-vdW-DF2": -0.43, "RPBE": 0.4}, {"member": "HCl(g) → Cl* + H*", "note": "Its own record lists a doubt. ", "r²SCAN+rVV10": -0.27, "HSE06-D3(BJ)": -0.33, "rev-vdW-DF2": -0.23, "RPBE": 0.19, "ωB97M-V": -0.34}, {"member": "H₂(g) → H* + H*", "note": "Its own record lists a doubt.", "r²SCAN+rVV10": 0.02, "HSE06-D3(BJ)": -0.07, "rev-vdW-DF2": 0.14, "RPBE": 0.31}, {"member": "H₂O(g) → OH* + H*", "r²SCAN+rVV10": 0.4, "HSE06-D3(BJ)": 0.47, "rev-vdW-DF2": 0.46, "RPBE": 0.82}, {"member": "H₂S(g) → SH* + H*", "note": "Its own record lists a doubt. ", "r²SCAN+rVV10": -0.2, "HSE06-D3(BJ)": -0.32, "rev-vdW-DF2": -0.15, "RPBE": 0.32, "ωB97M-V": -0.27}, {"member": "In(CH₃)₃(g) → In(CH₃)₂* + CH₃*", "note": "Its own record lists a doubt. In its lowest product a fragment is also bonded to a further atom of the surface, and other members may have missed such a form. ", "r²SCAN+rVV10": -1.44, "HSE06-D3(BJ)": -1.74, "rev-vdW-DF2": -1.15, "RPBE": -0.08, "ωB97M-V": -1.5}, {"member": "PH₂C(CH₃)₃(g) → PHC(CH₃)₃* + H*", "note": "Its own record lists a doubt.", "r²SCAN+rVV10": -0.4, "HSE06-D3(BJ)": -0.66, "rev-vdW-DF2": -0.3, "RPBE": 0.58}, {"member": "PH₃(g) → PH₂* + H*", "note": "Its own record lists a doubt. ", "r²SCAN+rVV10": -0.16, "HSE06-D3(BJ)": -0.34, "rev-vdW-DF2": -0.09, "RPBE": 0.37}, {"member": "Sb(CH₃)₃(g) → Sb(CH₃)₂* + CH₃*", "note": "Its own record lists a doubt. ", "r²SCAN+rVV10": -0.73, "HSE06-D3(BJ)": -1.08, "rev-vdW-DF2": -0.62, "RPBE": 0.28}, {"member": "SiH₄(g) → SiH₃* + H*", "note": "Its own record lists a doubt. ", "r²SCAN+rVV10": -0.27, "HSE06-D3(BJ)": -0.49, "rev-vdW-DF2": -0.15, "RPBE": 0.34, "ωB97M-V": -0.39}, {"member": "Si₂H₆(g) → SiH₃* + SiH₃*", "r²SCAN+rVV10": -0.56, "HSE06-D3(BJ)": -0.88, "rev-vdW-DF2": -0.44, "RPBE": 0.34}, {"member": "Zn(CH₃)₂(g) → ZnCH₃* + CH₃*", "note": "Its own record lists a doubt. In its lowest product a fragment is also bonded to a further atom of the surface, and other members may have missed such a form.", "r²SCAN+rVV10": -0.99, "HSE06-D3(BJ)": -1.2, "rev-vdW-DF2": -0.69, "RPBE": 0.04}, {"member": "Zn(C₂H₅)₂(g) → ZnC₂H₅* + C₂H₅*", "r²SCAN+rVV10": -1.28, "HSE06-D3(BJ)": -1.56, "rev-vdW-DF2": -1.03, "RPBE": -0.09}], "agreement": {"margin": 0.03, "all methods but RPBE": {"on_each_member's_sign": {"agree": 19, "disagree": 1}, "on_each_pair's_order": {"agree": 176, "disagree": 3, "too_close_to_tell": 11}}, "all methods": {"on_each_member's_sign": {"agree": 3, "disagree": 15, "too_close_to_tell": 2}, "on_each_pair's_order": {"agree": 134, "disagree": 28, "too_close_to_tell": 28}}, "HSE06-D3(BJ) against r²SCAN+rVV10": {"on_each_member's_sign": {"agree": 19, "disagree": 0, "too_close_to_tell": 1}, "on_each_pair's_order": {"agree": 184, "disagree": 0, "too_close_to_tell": 6}, "mean_difference": -0.229, "mean_absolute_difference_as_percent_of_the_mean_size": 33.7, "mean_absolute_difference_in_changes_between_members_as_percent_of_their_mean_size": 19.3}, "rev-vdW-DF2 against r²SCAN+rVV10": {"on_each_member's_sign": {"agree": 19, "disagree": 0, "too_close_to_tell": 1}, "on_each_pair's_order": {"agree": 179, "disagree": 2, "too_close_to_tell": 9}, "mean_difference": 0.137, "mean_absolute_difference_as_percent_of_the_mean_size": 19.6, "mean_absolute_difference_in_changes_between_members_as_percent_of_their_mean_size": 16.5}, "ωB97M-V against r²SCAN+rVV10": {"on_each_member's_sign": {"agree": 7, "disagree": 0}, "on_each_pair's_order": {"agree": 19, "disagree": 0, "too_close_to_tell": 2}, "mean_difference": -0.0914, "mean_absolute_difference_as_percent_of_the_mean_size": 12.0, "mean_absolute_difference_in_changes_between_members_as_percent_of_their_mean_size": 5.3}, "RPBE against r²SCAN+rVV10": {"on_each_member's_sign": {"agree": 3, "disagree": 14, "too_close_to_tell": 3}, "on_each_pair's_order": {"agree": 141, "disagree": 24, "too_close_to_tell": 25}, "mean_difference": 0.898, "mean_absolute_difference_as_percent_of_the_mean_size": 128.2, "mean_absolute_difference_in_changes_between_members_as_percent_of_their_mean_size": 67.3}}}]}